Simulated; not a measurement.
{"formula": "LuCuSi", "space_group": "P6_3/mmc", "property": "surface energy and work function", "of": {"face": "(1 0 -1 2)", "termination": "CuSi, with 2 Lu at 0.42 Å beneath it as cut"}, "method": {"name": "r²SCAN on a slab", "program": "dft", "known_error": "In our r²SCAN tests, work functions were 0.2 eV too low on average and up to 0.7 (37 faces of 16 crystals), and five elements' mean surface energies within 21% of measurement; compounds' are untested."}, "notes": ["The surface stress is rough: in our test on one face of a metal, it went from 0.8 to 1.9 N/m with the mesh and the thickness.", "The cut breaks 14.6 Lu–Cu (2.97 Å), 14.6 Lu–Si (2.97 Å), 4.9 Cu–Si (2.35 Å) and 4.9 Lu–Lu (3.64 Å) bonds per nm², for the two new faces together.", "The slab is bare and stoichiometric. A learned potential (PET-OMat) chose its cut and starting positions, from which r²SCAN relaxed it. A reconstruction may have been missed, and no other thickness was tried."], "structure": {"cell": {"a": 4.066, "c": 7.275}, "sites": [["Lu", "2a", 0, 0, 0], ["Cu", "2c", "1/3", "2/3", 0.25], ["Si", "2d", "1/3", "2/3", 0.75]], "relaxed_in": "r²SCAN", "starting_structure": "a measured one from the Crystallography Open Database", "slab": {"atoms": 30, "thickness_A": 12.6, "surface_cell": {"a": 4.07, "b": 10.12, "gamma": 90.0}}}, "values": {"surface_energy_J_per_m2": 1.42, "work_function_eV": 3.39, "tensile_surface_stress_averaged_over_directions_N_per_m": 1.5, "outer_atoms_move_out_from_slab_middle_A": {"Cu": -0.73, "Si": -0.29}}, "ground_state": {"method": "r²SCAN", "program": "dft", "energy_above_hull_meV_per_atom": 0, "magnetic_order": "none"}, "notes_on_the_results": {"notes": ["Relaxing forms new Cu–Si bonds of 2.52 Å in place of severed ones."]}, "run_times": {"this_property": ["The learned potential PET-OMat, first guess at the structure, which DFT may not use (6 atoms): 15 s on 4 vCPUs (AMD EPYC).", "The learned potential PET-OMat, screening and relaxations of candidate slabs, 3 runs (at most 112 atoms): from 40 s (1 face) to 6.1 min (13 faces) on 16 vCPUs (AMD EPYC), summing to 8.1 min.", "r²SCAN relaxation in a fixed cell, 5 runs (cell with vacuum): from 20 s (12 atoms, 81 k-points, 6 steps) to 96 s (30 atoms, 36 k-points, 6 steps) on 16 vCPUs, summing to 5.2 min.", "r²SCAN single point, 5 runs: from 29 s (12 atoms, 1,008 k-points) to 1.7 min (30 atoms, 84 k-points, cell with vacuum) on 16 vCPUs (Intel Xeon), summing to 6.5 min.", "r²SCAN single point, 4 runs: from 20 s (6 atoms, 1,764 k-points) to 2.7 min (6 atoms, 2,184 k-points) on 4 vCPUs (Intel Xeon), summing to 5.2 min.", "Together these used 5.6 vCPU-hours.", "These runs were for 5 cuts of its faces together."]}}